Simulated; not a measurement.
{"formula": "TiTe2", "space_group": "P-3m1", "property": "relaxed structure and ground state", "method": {"name": "r²SCAN+rVV10", "program": "dft", "spin_orbit_shift_from": {"band gap": "r²SCAN+rVV10+SOC", "formation energy": "r²SCAN+rVV10+SOC"}, "in_general": "The crystal is relaxed with density functional theory in a plane-wave PAW code, using r²SCAN+rVV10, with spin. That is r²SCAN, a meta-GGA functional, with the nonlocal rVV10 term for dispersion forces. DFT starts from a learned potential's guess (PET-MAD or PET-OMat) where that lies near the starting structure, and from the starting structure too where the guess goes far. A few collinear magnetic orders are tried wherever a moment survives, and the relaxation keeps the starting symmetry unless such an order lowers it. All this is at 0 K, for perfectly ordered crystals, without zero-point energy, spin–orbit coupling or a Hubbard U."}, "structure": {"cell": {"a": 3.78, "c": 6.622}, "sites": [["Ti", "1a", 0, 0, 0], ["Te", "2d", "1/3", "2/3", 0.2565]], "relaxed_in": "r²SCAN+rVV10", "starting_structure": "a measured one from the Crystallography Open Database", "before_relaxation": {"space_group": "P-3m1", "cell": {"a": 3.777, "c": 6.498}, "sites": [["Ti", "1a", 0, 0, 0], ["Te", "2d", "1/3", "2/3", 0.2628]]}}, "values": {"volume_Å3_per_atom": 27.32, "density_g_per_cm3": 6.14, "formation_energy_eV_per_atom": -0.831, "cohesive_energy_eV_per_atom": 4.14, "band_gap_eV": 0.0, "formation_energy_with_spin_orbit_eV_per_atom": -0.828, "band_gap_with_spin_orbit_eV": 0.0, "magnetic_order": "none"}, "measured": ["Measured at an unlisted temperature: a = 3.777 Å and c = 6.498 Å (Arnaud and Chevreton, Journal of Solid State Chemistry, 1981; COD 1008063). The relaxed volume is 2.1% larger. In the measured cell, the relaxed fractional coordinates put every atom within 0.05 Å of its measured place."], "notes_on_the_results": {"notes": ["Relaxed TiTe₂: space group P-3m1, 3 atoms in the primitive cell, 27.32 Å³ per atom, 6.14 g/cm³", "Neighbours: Ti has 6 Te at 2.77 Å [TiTe₆ octahedron, angles 86 to 94°]. Te has 3 Ti at 2.77 Å. The shortest Ti–Ti distance is 3.78 Å.", "The strongest bonds, judged by their lengths, form layers, and the shortest contact between those is Te–Te at 3.89 Å.", "Formation energy: −0.831 eV per atom, from ω-Ti (space group P6/mmm, lower in r²SCAN+rVV10 than its usual form) and trigonal Te (space group P3_121).", "Magnetism: no moments. No lower state came from starting with parallel spins. The first, coarse run had moments, which died in the relaxation.", "Band gap (r²SCAN+rVV10): none, so it is a metal. The density of states at the Fermi level, averaged over about 0.1 eV, is 0.42 per eV per atom.", "In r²SCAN+rVV10 it is a metal with spin–orbit coupling and without it. The coupling raises the density of states at the Fermi level by 0.02 per eV per atom, to 0.44.", "In r²SCAN+rVV10 the coupling raises the formation energy by 0.003 eV per atom, to −0.828."]}, "run_times": {"this_calculation": ["r²SCAN+rVV10 single point, 4 runs (3 atoms): from 6 s (450 k-points, light settings) to 8 s (450 k-points, spin-polarised, light settings) on 4 vCPUs (AMD EPYC), summing to 28 s.", "r²SCAN+rVV10 relaxation, 3 runs (3 atoms): from 9 s to 12 s (both of those: 576 k-points, spin-polarised, 6 steps) on 16 vCPUs (AMD EPYC), summing to 32 s.", "r²SCAN+rVV10 single point with band energies (3 atoms, 648 k-points, bands at 320 k-points): 15 s on 4 vCPUs (AMD EPYC).", "r²SCAN+rVV10 single point with density of states (3 atoms, 2,025 k-points): 15 s on 4 vCPUs (AMD EPYC).", "r²SCAN+rVV10+SOC single point with density of states (3 atoms, 2,025 k-points): 11 s on 16 vCPUs (AMD EPYC).", "Together these used 15 vCPU-minutes."]}}